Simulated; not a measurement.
{"formula": "CaFe2Ge2", "space_group": "C2/m", "property": "magnetocrystalline anisotropy and orbital moments", "method": {"name": "r²SCAN with spin–orbit coupling, in the projected form, by second variation, summed by tetrahedra", "program": "dft", "known_error": "On 20 ferromagnetic metals in our tests, given their measured structures and orders, it had the measured easy direction for 16 and the anisotropy constant within a factor of two for 10, but another order can reverse its sign. r²SCAN has no unique form for spins that can tilt. On 60 random magnets with small cells, in the DFT code but with smearing, older PAW data and coarser k-meshes, the spin–orbit part in its multicollinear form, which we trust less, differed from the projected form's by a median of 21%, and had the other sign for 6. In the projected form, second variation came within 10% of self-consistent runs for 56 of the 58 of those that had both."}, "notes": ["An element's sites are numbered as they come in the structure.", "The remaining notes are on the crystal's structure and ground state.", "r²SCAN puts the magnetic metals Cr, Fe and Co too low in energy beside many of their compounds, so one that has been made can seem unstable, most of all where that element is among its competing phases.", "A non-collinear magnetic order, of which none was calculated, may be lower.", "r²SCAN can give a metal moments that are too large, or that the real one lacks, and can choose the wrong order."], "caution": "Some of these results are doubtful; see the notes after them.", "values": {"anisotropy_constant_MJ_per_m3": 0.11, "anisotropy_energy_meV_per_magnetic_atom": 0.029, "easy_axis": "b", "hard_axis": "[−0.12 0 1]", "direction_is_clear_of_the_k_point_error": true, "orbital_moments_μB": {"spins along b": {"Fe": 0.061, "Ge": 0.002}, "spins along [0.58 0 1]": {"Fe": 0.06, "Ge": 0.003}}}, "structure": {"cell": {"a": 11.473, "b": 3.95, "c": 3.989, "beta": 108.41}, "sites": [["Ca", "2a", 0, 0, 0], ["Fe", "4i", 0.2499, 0, 0.7776], ["Ge", "4i", 0.3804, 0, 0.3991]], "relaxed_in": "r²SCAN", "starting_structure": "a calculated one from the Open Quantum Materials Database"}, "ground_state": {"method": "r²SCAN", "program": "dft", "energy_above_hull_meV_per_atom": 48, "magnetic_order": "antiferromagnetic"}, "notes_on_the_results": {"notes": ["In the calculated order, spins are parallel out to 2.65 Å, and opposed in all of the Fe–Fe pairs at 2.97 Å and in none at 3.95 Å. The real crystal's pattern can be another.", "Spin–orbit coupling is added to the collinear state by second variation. In r²SCAN the spin moments within atomic spheres are Fe ±2.68 μB.", "The easiest direction is b. Spins along [0.58 0 1] cost 0.0289 meV per magnetic atom more, and along [−0.12 0 1], the hardest, 0.0786. The barrier between the first two is K = 0.108 MJ/m³, to within about 0.010 from the k-points and how they are summed.", "In meV per magnetic atom, the energy along [0.58 0 1] less that along b is made of −0.0024 from spin–orbit coupling in second variation with smearing, +0.0027 from removing the smearing and +0.0286 from the dipolar fields between the atoms (without a sample's shape). Half the change in each element's spin–orbit energy is Ca +0.0042, Fe −0.0016, Ge −0.0031. That splits what two elements cause together equally between them, and would add up to the first part if second order were exact. Here the shares add up to −0.0005, which is far from it, so they are at best a rough guide to which element causes the anisotropy.", "Orbital moments are means over a site's atoms, projected on orthogonalised (Löwdin) atomic orbitals, in second variation, and positive where parallel to the atom's spin.", "The dipolar part is summed over the spin density of the run without spin–orbit coupling. It leaves out each atom's field on itself, taking an atom to be all the points that lie nearest to it. With touching spheres as the atoms, it would be +0.0285 meV per magnetic atom, in place of +0.0286.", "In its projected form, r²SCAN sees the spin density only along the direction that is being tested, so a tilt of the spins away from that direction has no exchange field.", "The finest k-mesh has 1,920 points. The directions' energies are summed on it by tetrahedra, which have no smearing but converge more slowly with the k-mesh. The density, the spin and orbital moments and the elements' shares have a Gaussian smearing of 0.1 eV. The PAW data and the cutoff, of 561 eV, are the defaults of the DFT code.", "The anisotropy is for 0 K, and includes the dipolar energy. We haven't tested the orbital moments against measurements. The anisotropy belongs to the distorted crystal, and can be quite different in space group I4/mmm, with which the relaxation began.", "The remaining notes are on the crystal's structure and ground state.", "The crystal's relaxation began in space group I4/mmm with 5 atoms in the primitive cell, and didn't keep that symmetry.", "Against the structure on which the magnetic orders were first compared, the lowest one's relaxation strains the crystal by up to 2.3% and shifts atoms by up to 0.11 Å."]}, "run_times": {"this_property": ["r²SCAN single point (10 atoms, 240 k-points, spin-polarised): 11 s on 8 vCPUs (Intel Xeon).", "NumPy and SciPy, dipolar sum over the spin density: 2 s on 8 vCPUs (Intel Xeon).", "r²SCAN single point with force-theorem magnetic anisotropy, continued from the converged state (10 atoms, 240 k-points, 1,920-point k-mesh for the non-self-consistent bands, spin-polarised): 3.4 min on 8 vCPUs (Intel Xeon).", "Together these used 29 vCPU-minutes."]}}